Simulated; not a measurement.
{"formula": "Cu2CdSnTe2S2", "space_group": "Fmm2", "property": "lattice thermal conductivity", "of": {"temperature_K": 600}, "method": {"name": "the phonons' Boltzmann equation with three-phonon, four-phonon and isotope scattering but none by electrons, and wave-like tunnelling between branches, on forces from r²SCAN+rVV10", "program": "The DFT code, phono3py 4.13 and FourPhonon 1.3, with our own scripts for the force constants", "known_error": "In our tests near 300 K, some in PBEsol, crystals that were too anharmonic for this method or had imaginary modes came out at 0.3 to 4 times the measured value."}, "notes": ["Te and S are ordered here on sites with like surroundings, over which a real sample may mix them at random. The conductivity is the ordered model's. Scattering by disorder is left out, so the disordered alloy's may be several times lower, above all where it mixes unlike masses.", "The supercells' electrons are smeared by 0.2 eV, which weakens any anomaly that comes from the Fermi surface.", "Wavevectors q are in the reciprocal axes of the conventional cell.", "The values leave out spin–orbit coupling.", "The remaining notes are on the crystal's structure and ground state.", "r²SCAN+rVV10 puts Cu's and Ag's filled d levels too high, so such a compound's gap is typically 0.6 to 1.1 eV too narrow, and can close."], "caution": "Some of these results are doubtful; see the notes after them.", "structure": {"cell": {"a": 8.31, "b": 8.333, "c": 11.581}, "sites": [["Cu", "8b", 0.25, 0.25, 0], ["Cd", "4a", 0, 0, 0.2059], ["Sn", "4a", 0, 0, 0.7189], ["Te", "8c", 0, 0.247, 0.3694], ["S", "8d", 0.2372, 0, 0.5879]], "relaxed_in": "r²SCAN+rVV10", "starting_structure": "a calculated one from the Open Quantum Materials Database"}, "values": {"conductivity_W_per_m_K": null}, "ground_state": {"method": "r²SCAN+rVV10", "program": "dft", "energy_above_hull_meV_per_atom": 58, "magnetic_order": "none"}, "notes_on_the_results": {"notes": ["The conductivity isn't settled, since in displacements as large as thermal motion's at 600 K the cubic forces are 31.5% of the harmonic ones, and we trust force constants of the lattice at rest only up to 30%. Its phonons' widths are on average 7.3% of their frequencies. The fitted force constants give no imaginary phonon.", "The solution itself came to 1.50 W/(m K), as a mean over directions. That and the figures below may be far off, and count as no values. In our tests, crystals that were too anharmonic mostly came out at 0.4 to 0.9 times their measured conductivities, but CuI at 4 times. The force constants were fitted to the forces in 178 randomly displaced supercells, without the long-range forces of Born charges, which need a gap.", "By direction, the solution came to 1.81 W/(m K) along a, 1.58 along b and 1.10 along c.", "In r²SCAN+rVV10 the crystal has no gap, or one of under 0.1 eV. Heat that electrons carry, which is most of a good metal's, is left out, and so is their scattering of phonons. In our test, InAs, InSb and black phosphorus, whose calculated gaps are under 0.1 eV, came within 13% of their measured conductivities. Cu, TiC and θ-TaN came within 15% of the lattice's part in published calculations that have that scattering, but W was 4 times as high. Al was about 2 to 3.5 times as high as published even without it. TiN, HfN, TaC and NbC, which were checked for their high values, were 4 to 9 times as high as published lattice parts.", "The heat capacity is 1.63 MJ/(m³ K). In displacements as large as classical thermal motion's, the cubic forces are 32% of the harmonic ones. The strongest bonds set that figure, which says little of a loosely held atom. Over all the modes, most of which carry little heat, the phonons' widths are on average 7.3% of their frequencies, and would be 3.7% without four-phonon scattering. Four-phonon collisions make 32% of the scattering of those that carry the heat.", "Half of the heat is carried by phonons below 29 cm⁻¹, and nine tenths below 65, in a spectrum that reaches 312 and whose widest gap runs from 198 to 233. Half is carried by free paths of over 34 nm, in modes that hold 0.57% of the heat capacity. Half is carried by phonons that are faster than 1.8 km/s, and half by those that live longer than 16 ps. These medians follow whichever modes still carry the heat, so more scattering can raise them.", "By frequency, in steps of 10 cm⁻¹ from zero, the shares of the heat are 5, 27, 22, 20, 9, 5, 4, 1 and 2%, with 5% above 90. By branch, counted from the lowest at each wavevector, the first 6 carry 29, 33, 20, 2, 3 and 2%, and the other 18 together 11%.", "These are the 8 modes with the largest shares of the heat on this mesh of 1,620 wavevectors, each with its number of equivalent wavevectors, its frequency, speed and lifetime, and their joint share: branch 3 at q = (1/9, 0, 0), ×2, 18 cm⁻¹, 4.0 km/s, 61 ps, 3.0%; branch 3 at q = (0, 0, 1/5), ×2, 21 cm⁻¹, 3.7 km/s, 43 ps, 2.5%; branch 2 at q = (0, 1/9, 0), ×2, 10 cm⁻¹, 2.2 km/s, 150 ps, 2.2%; branch 1 at q = (1/9, 0, 0), ×2, 6 cm⁻¹, 1.4 km/s, 330 ps, 2.0%; branch 3 at q = (0, 1/9, 1/5), ×4, 29 cm⁻¹, 3.8 km/s, 22 ps, 2.0%; branch 2 at q = (1/9, 1/9, 0), ×4, 15 cm⁻¹, 2.3 km/s, 66 ps, 1.9%; branch 3 at q = (1/9, 1/9, 0), ×4, 23 cm⁻¹, 3.6 km/s, 27 ps, 1.9%; branch 2 at q = (0, 1/9, 1/5), ×4, 14 cm⁻¹, 1.8 km/s, 86 ps, 1.8%. The modes nearest Γ also stand for the longer waves that the mesh misses, so their shares, and those of the lowest frequencies, depend on the mesh. The four-phonon rates are sampled at random, so the lifetime and share of a mode that is scattered mostly that way can be far off.", "It would be 49% higher without four-phonon scattering, the same with one isotope of each element, and 1% lower by relaxation times, which treat every collision as resisting the flow. Tunnelling between modes gives 8% of it, or 0.12 W/(m K), which is left out of the shares of the heat above. Our own correction for the longest sound waves, which phono3py's mesh samples poorly, gives 12% of the conductivity. In grains of 100 nm, whose walls scatter every phonon, it is 1.05 W/(m K), or 70% as much. Of the heat in those grains, tunnelling aside, half is carried below 35 cm⁻¹ and nine tenths below 80, and the lowest three branches carry 74%. With the bulk crystal's tunnelling, the conductivity within such a grain is 1.30 W/(m K) along a, 1.12 along b and 0.72 along c. Tunnelling isn't calculated again for the mean values without four-phonon scattering, with one isotope of each element and in grains, but is held at 0.12 W/(m K).", "By the fitted force constants, the lowest optical mode at Γ is 45 cm⁻¹, moving the atoms mostly along a, with 37% of its kinetic energy on Cd, 24% on Te, 18% on Cu and 14% on Sn; and the lowest mode of the waves that double the cell, at the zone-boundary point q = (0, 0, 1), is 29 cm⁻¹, moving the atoms mostly along a, with 47% of its kinetic energy on Te, 31% on Cu and 13% on Cd. Under 40 cm⁻¹ the fit can be off by tens of cm⁻¹, and can hide a weak instability.", "At 600 K its phonons are strongly damped. Heat then also shifts their frequencies, which is left out, and can change the value by a third or more.", "A separate calculation of its harmonic spectrum, by frozen waves, found no imaginary mode at its own wavevectors."]}, "run_times": {"this_property": ["Drawing of randomly displaced supercells: 1 s on 4 vCPUs (AMD EPYC).", "r²SCAN+rVV10 single point, 182 runs: from 13 s (24 atoms, 40 k-points) to 75 s (40 atoms, 30 k-points) on 16 vCPUs (AMD EPYC), summing to 1.7 h.", "phono3py and FourPhonon, phonon Boltzmann transport with three-phonon scattering and randomly sampled four-phonon processes, after a fit of force constants to given forces (8 atoms, 1,620 three-phonon q-points): 5.7 min on 16 vCPUs (AMD EPYC).", "Together these used 28 vCPU-hours."]}}